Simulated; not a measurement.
{"formula": "TiTaGe2Sb2", "space_group": "P4mm", "property": "optical response and colour of a metal", "method": {"name": "r²SCAN", "program": "dft", "known_error": "In our tests on 21 metals, its reflectance near 633 nm missed the measured one by 4 percentage points in the median, but by 19 to 28 in copper, TiN and AuAl₂, and in an earlier test by 38 in VN."}, "notes": ["The spectrum is that of independent particles, without local fields or spin–orbit coupling. The free electrons' damping isn't calculated, but taken as 0.1 eV. The transitions between bands are smeared by 0.1 eV, and their lifetimes, which would smooth peaks and dips, are left out.", "A reflectance is a flat surface's at normal incidence, and the colour is that of its mirror reflection in daylight. They and ε are means over polarisations. The film is free-standing and has that mean ε, and the sunlight is AM1.5G. The sphere is far smaller than the wavelength, and a value for a range is a mean over photon energy.", "The lowest plasmon is taken as the first energy at which ε₁ rises through zero with an ε₂ under 2, or under 5 if that zero is sharp. The strongest peak of energy loss can lie far higher. Over 8 eV ε₁ often grazes zero, so the plasmon can be many eV wide, and another zero could have counted. Its energy hasn't been tested against measurement."], "structure": {"cell": {"a": 3.712, "c": 8.223}, "sites": [["Ti", "1a", 0, 0, 0], ["Ta", "1b", 0.5, 0.5, 0.4923], ["Ge", "2c", 0.5, 0, 0.2449], ["Sb", "1a", 0, 0, 0.6365], ["Sb", "1b", 0.5, 0.5, 0.865]], "relaxed_in": "r²SCAN", "starting_structure": "a calculated one from the Open Quantum Materials Database"}, "values": {"unscreened_plasma_energy_of_free_electrons_eV": 3.0, "least_unscreened_plasma_energy_over_polarisations_eV": 1.48, "polarisation_of_plasmon_and_onset": "across c", "lowest_plasmon_eV": 18.47, "interband_onset_eV": null, "reflectance_percent": {"450 nm": 53, "550 nm": 52, "633 nm": 51, "650 nm": 50}, "permittivity_at_633_nm": {"ε1": 23, "ε2": 21}, "interband_ε2": {"0.5 eV": 23, "0.75 eV": 18, "1 eV": 19, "1.25 eV": 14, "1.5 eV": 13, "2 eV": 22, "3 eV": 25, "5 eV": 16}, "colour_CIELAB": {"L*": 78, "a*": -1, "b*": -1, "C*": 2}, "sunlight_absorbed_by_an_opaque_piece_percent": 50, "daylight_through_a_10_nm_film_percent": 16, "width_of_hyperbolic_range_eV": 0.0, "absorption_of_a_small_sphere_in_water_um2_per_um3": {"400 to 700 nm": 6.8, "700 to 1350 nm": 3.5}, "mean_interband_ε2_from_800_to_2500_nm": 17}, "ground_state": {"method": "r²SCAN", "program": "dft", "energy_above_hull_meV_per_atom": 4, "magnetic_order": "none"}, "notes_on_the_results": {"notes": ["The free electrons' plasma energy is 3.00 eV (3.5 across c and 1.5 along c). The plasmon is given for light polarised across c, where the crystal conducts best. That polarisation's ε₁ first rises through zero at 0.70 eV, but with an ε₂ of 19 that is too damped to count as a plasmon. The lowest zero that is sharp, or has little loss, is the plasmon at 18.47 eV.", "Up to 8 eV, the mean ε₂ of the transitions between bands has a local peak of 28 at 2.5 eV. For light polarised across c, the ε₂ of the transitions between bands is already over 1 at 0.3 eV, the lowest energy that is looked at, so no onset is given. A clear window, in which it stays under 1 just above the plasmon, is looked for only where the plasmon lies under 5 eV.", "Between 0.5 and 5 eV, a small sphere of it in water absorbs with its most prominent peak at 1.24 eV, where its cross-section for each volume is 4.1 μm² per μm³ and ε is 9.9 + 15i for the polarisation that absorbs most. By 5 eV that cross-section has risen further, to 31. The sphere's plasmon needs ε₁ near −3.5 and a small ε₂.", "From 0.3 eV, the lowest energy that is looked at, to 0.69 eV, ε₁ is negative for one polarisation and positive for another, and that is the widest of several such stretches. But to count as hyperbolic it has to be larger in size than ε₂ in both, and no such range is 0.05 eV wide. Within that stretch it comes nearest at 0.38 eV, where ε is −65 + 55i across c and 30 + 31i along c."]}, "run_times": {"this_property": ["r²SCAN single point with independent-particle optics (6 atoms, 512 k-points, 44 empty bands): 6.6 min on 4 vCPUs (AMD EPYC)."]}}